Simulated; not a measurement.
{"formula": "KSr2Nb3O9", "space_group": "P-3m1", "property": "band gap", "method": {"name": "HSE06, without phonons or spin–orbit coupling", "program": "dft", "known_error": "In our tests HSE06 closed several narrow gaps, of up to 0.3 eV, and an optical one of 0.75 eV. A zero can also be false where the real crystal has a lower symmetry."}, "notes": ["The calculation keeps the crystal's symmetry, so it could miss a gap that needs orbitals or charges to order, or atoms to pair."], "values": {"band_gap_eV": 0.0}, "structure": {"cell": {"a": 5.69, "c": 6.962}, "sites": [["K", "1a", 0, 0, 0], ["Sr", "2d", "1/3", "2/3", 0.3305], ["Nb", "1b", 0, 0, 0.5], ["Nb", "2d", "1/3", "2/3", 0.8355], ["O", "3e", 0.5, 0, 0], ["O", "6i", 0.1691, 0.8309, 0.6615]], "relaxed_in": "r²SCAN", "starting_structure": "a calculated one, made by putting other elements into a structure from the Materials Project or the Crystallography Open Database and relaxing it with the learned potential PET-OMat"}, "ground_state": {"method": "r²SCAN", "program": "dft", "energy_above_hull_meV_per_atom": 0, "band_gap_eV": 0.0, "magnetic_order": "none"}, "notes_on_the_results": {"notes": ["The remaining notes are on the crystal's structure and ground state.", "The ground state's Fermi level lies about 0.9 eV above a gap of about 2.6 eV, with 2 electrons between them for every 15 atoms."]}, "run_times": {"this_property": ["HSE06 single point with band energies (15 atoms, 100 k-points, bands at 5 k-points): 23 s on 16 vCPUs (AMD EPYC).", "HSE06 single point (15 atoms, 100 k-points): 12 s on 16 vCPUs (AMD EPYC).", "Together these used 9.3 vCPU-minutes."]}}